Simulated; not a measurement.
{"material": "amorphous Si₆₄B₃₀Ge₆ oxide", "nominal_atomic_percent": {"B": 10.53, "Ge": 2.11, "O": 64.91, "Si": 22.46}, "how_its_cells_were_made": "The learned potential PET-MAD-S 1.6 cooled 6 melts of about 98 atoms (starting temperature 4400 to 4500 K) at 120 K/ps, with its pressure corrected to DFT's, to 45% of their starting temperature, and then to 300 K in a few ps. VASP, in r²SCAN+rVV10 without spin, then relaxed each glass's atoms and volume at 0 K. Springs kept the hot anions from pairing. So fast a quench leaves more disorder than a real glass has, and the composition may really crystallise or unmix.", "cell": "Number 6 of 6. One cell's values scatter about the glass's.", "atoms_in_the_cell": {"B": 10, "Ge": 2, "O": 63, "Si": 22}, "structure": {"method": "A learned potential's quench, last relaxed in r²SCAN+rVV10 by our DFT code.", "cubic_cell_side_angstrom": 11.449, "positions_angstrom": {"B": [[11.14, 9.54, 8.5], [7.78, 7.89, 8.81], [9.26, 2.17, 1.04], [8.79, 11.27, 0.8], [2.68, 8.62, 6.59], [4.47, 7.79, 10.73], [1.98, 6.45, 3.61], [1.28, 10.87, 9.77], [5.9, 10.16, 4.8], [11.18, 0.68, 5.82]], "Ge": [[4.85, 0.38, 6.77], [5.05, 4.8, 8.81]], "O": [[4.78, 6.37, 8.07], [10.66, 3.63, 6.96], [7.75, 6.07, 0.59], [2.72, 9.02, 7.9], [0.54, 10.61, 8.65], [11.23, 10.85, 5.38], [0.32, 4.49, 2.58], [6.16, 10.16, 3.46], [7.2, 8.24, 1.93], [1.01, 7.21, 0.61], [3.44, 4.19, 9.12], [0.16, 1.99, 3.28], [0.72, 11.01, 11.01], [10.9, 9.03, 7.26], [6.3, 1.31, 6.92], [8.64, 2.45, 11.3], [4.27, 8.93, 10.01], [10.58, 8.96, 9.6], [6.59, 9.38, 5.67], [0.9, 3.57, 8.99], [7.67, 10.78, 1.41], [9.44, 0.88, 1.4], [5.75, 7.45, 11.04], [2.41, 2.92, 2.23], [0.86, 1.31, 6.31], [1.67, 7.69, 3.13], [10.83, 8.37, 4.67], [2.48, 1.16, 4.23], [8.13, 3.11, 6.39], [7.63, 6.67, 9.41], [5.85, 3.83, 7.61], [1.53, 6.04, 9.7], [10.21, 1.88, 9.04], [1.7, 0.44, 1.82], [0.19, 9.56, 1.77], [7.77, 7.98, 7.47], [9.29, 8.17, 0.27], [1.66, 8.98, 5.78], [9.27, 10.74, 11.1], [9.66, 4.15, 9.41], [7.99, 9.03, 9.55], [9.99, 1.35, 5.76], [2.13, 3.42, 5.45], [2.67, 5.56, 2.81], [2.44, 9.42, 1.07], [9.67, 3.18, 1.84], [2.01, 4.8, 0.45], [1.61, 6.05, 4.85], [2.64, 10.95, 9.67], [8.79, 9.57, 3.47], [9.93, 3.65, 4.44], [5.96, 4.91, 10.3], [4.92, 11.01, 5.24], [4.76, 10.73, 8.11], [6.07, 6.8, 5.79], [8.41, 7.48, 5.01], [3.47, 6.96, 11.16], [3.7, 7.86, 6.09], [7.58, 2.42, 8.93], [3.46, 1.45, 6.7], [3.96, 5.27, 5.78], [1.83, 5.32, 7.28], [9.44, 7.12, 2.63]], "Si": [[2.02, 6.28, 11.21], [7.43, 9.71, 2.58], [2.37, 4.97, 5.8], [10.72, 3.34, 3.06], [1.96, 4.77, 8.78], [4.64, 6.58, 6.45], [9.66, 2.94, 5.88], [10.83, 3.34, 8.55], [7.22, 7.92, 5.98], [2.26, 1.82, 5.69], [1.7, 1.62, 2.89], [1.27, 10.59, 1.02], [1.33, 8.36, 1.7], [8.43, 7.34, 1.36], [8.94, 2.69, 9.75], [6.98, 2.67, 7.45], [9.28, 9.23, 10.51], [1.85, 4.42, 2.01], [9.42, 8.13, 3.93], [0.08, 9.32, 5.78], [3.62, 9.9, 8.91], [6.78, 6.25, 10.73]]}}, "density": {"method": "The volume that VASP's r²SCAN+rVV10 gave after the learned potential's quench.", "known_error": "It was 4% from the measured density (root mean square) in 45 oxide glasses and dense films.", "caution": "Some of these results are doubtful; see the notes after them.", "g_per_cm3": 2.08, "notes_on_the_results": {"caution": ["In this cell, 10% of the volume lies over 2.2 Å from any atom, where another cell of this glass has 3%. Such holes can put the density, the conductivity and the dielectric constants far under a dense film's."]}}, "thermal_conductivity": {"method": "Calculated by the harmonic theory of Allen and Feldman, in r²SCAN+rVV10 without spin, by our plane-wave PAW DFT code. That relaxed the cell's atoms again at its volume, to 0.003 eV/Å, and found its force constants by perturbation theory, at 500 eV and Γ. They were interpolated to 4×4×4 wavevectors, with the long-ranged forces of the Born charges. A mode's diffusivity sums its couplings to the others by the heat flux, and we gave that sum's delta function a Gaussian's standard deviation of 1.7 meV, which is four spacings of the lower half of the modes. The modes have Bose–Einstein statistics, and the structure is frozen at every temperature. Anharmonicity, the long free paths of sound waves, any electrons' heat and a film's interfaces are left out.", "known_error": "It usually reads low, and it failed its check on films. For about 55 bulk oxide glasses at room temperature, it gave a median 0.8 of the measured value, and 0.65 to 1.1 for eight in ten. About a quarter of those were measured as diffusivities, which we multiplied by our own heat capacities. For 19 oxide and nitride films the median was 0.8 too, but that range was 0.5 to 1.6, and it predicted the changes between one laboratory's films no better than assuming none. In–Zn and In–Ga–Zn oxides read 0.45 to 0.75, and no oxide of Hf or Zr could be checked. Other temperatures are nearly unchecked, and the cold values can be much lower still, as Si₃N₄'s was at 100 K.", "at_300_k_w_per_m_k": 0.665, "along_x_y_and_z_at_300_k_w_per_m_k": [0.579, 0.599, 0.816], "by_temperature_w_per_m_k": {"100 K": 0.359, "150 K": 0.476, "200 K": 0.557, "250 K": 0.618, "300 K": 0.665, "400 K": 0.732, "500 K": 0.777, "600 K": 0.808}}, "dielectric_response": {"method": "Perturbation theory in r²SCAN+rVV10 by our DFT code, on a shifted 2×2×2 mesh, with the ions' part from the harmonic modes at Γ. One soft mode can dominate that part in a cell.", "known_error": "These weren't themselves checked against measurements. In 356 oxide cells both constants were a median 2% above those of a method in VASP, whose static constant erred by about 25% against measured oxides. That one was 1.6 to 1.8 times too high for five of nine films with much La or Zr, and only 0.4 to 0.6 of the four highest measured constants, those of Nb₂O₅, SrTa₂O₆, LaLuO₃ and a bismuth borate.", "electronic_dielectric_constant": 2.07, "static_dielectric_constant": 3.45, "mean_born_charges_e": {"B": 2.21, "Ge": 3.18, "O": -1.54, "Si": 3.13}}, "run_times": ["r²SCAN+rVV10 relaxation, perturbation theory with a field and Allen–Feldman sums in our DFT code (97 atoms): 635 s on 16 vCPUs (AMD EPYC)."]}